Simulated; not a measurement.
{"material": "amorphous B₆₃Si₂₀Mg₁₇ oxide", "nominal_atomic_percent": {"B": 25.05, "Mg": 6.76, "O": 60.24, "Si": 7.95}, "how_its_cells_were_made": "The learned potential PET-MAD-S 1.6 cooled 6 melts of about 101 atoms (starting temperature 2900 to 4400 K) at 80 to 120 K/ps, with its pressure corrected to DFT's, to 45% of their starting temperature, and then to 300 K in a few ps. VASP, in r²SCAN+rVV10 without spin, then relaxed each glass's atoms and volume at 0 K. Springs kept the hot anions from pairing. So fast a quench leaves more disorder than a real glass has, and the composition may really crystallise or unmix.", "cell": "Number 4 of 6. One cell's values scatter about the glass's.", "atoms_in_the_cell": {"B": 26, "Mg": 7, "O": 62, "Si": 8}, "structure": {"method": "A learned potential's quench, last relaxed in r²SCAN+rVV10 by our DFT code.", "cubic_cell_side_angstrom": 10.579, "positions_angstrom": {"B": [[2.52, 10.25, 8.21], [6.79, 8.1, 1.83], [8.42, 10.05, 1.47], [4.89, 3.52, 1.6], [8.11, 6.28, 0.63], [3.44, 10.03, 0.8], [3.32, 3.79, 10.45], [0.23, 7.73, 7.7], [0.82, 5.32, 6.91], [7.77, 7.15, 8.73], [4.66, 8.96, 5.31], [10.09, 0.73, 0.27], [4.2, 1.42, 10.12], [7.25, 4.72, 4.22], [9.79, 9.25, 3.53], [8.09, 2.96, 2.68], [1.67, 1.39, 6.72], [6.38, 4.63, 0.05], [9.88, 7.84, 10.03], [5.84, 1.07, 8.29], [5.33, 6.52, 9.4], [0.79, 1.22, 8.9], [3.75, 8.42, 9.43], [5.3, 4.29, 5.81], [5.74, 0.61, 5.94], [1.05, 4.41, 10.51]], "Mg": [[2.36, 5.18, 2.45], [9.47, 4.12, 0.69], [2.47, 8.09, 3.3], [6.98, 6.43, 6.2], [0.54, 2.9, 3.06], [2.96, 0.63, 4.87], [8.57, 0.89, 4.24]], "O": [[3.73, 4.14, 1.17], [0.86, 0.53, 5.79], [8.23, 7.14, 7.51], [8.56, 2.77, 6.98], [7.22, 1.91, 3.17], [5.46, 9.8, 6.0], [7.71, 4.23, 2.99], [2.65, 9.66, 1.88], [9.27, 6.01, 1.44], [9.32, 0.14, 7.24], [10.37, 8.14, 0.68], [8.86, 0.16, 0.38], [3.96, 9.02, 0.07], [7.2, 1.05, 8.47], [8.62, 7.17, 9.94], [0.58, 6.45, 7.6], [3.9, 2.72, 9.84], [2.1, 4.98, 6.58], [8.23, 4.89, 5.25], [0.52, 0.55, 1.15], [1.17, 6.77, 2.48], [4.12, 7.12, 9.3], [5.29, 1.34, 7.09], [9.6, 2.65, 4.59], [0.95, 1.96, 7.79], [3.6, 0.79, 0.62], [5.75, 5.04, 6.76], [10.54, 4.65, 9.81], [2.73, 0.41, 7.1], [3.51, 9.27, 4.63], [4.79, 2.85, 2.76], [6.05, 3.58, 0.89], [5.07, 1.19, 4.71], [7.25, 0.84, 5.79], [5.89, 8.18, 2.84], [1.78, 4.14, 4.02], [7.37, 9.22, 1.3], [5.16, 7.64, 5.26], [1.6, 0.11, 9.15], [2.33, 2.34, 5.86], [6.44, 7.21, 9.03], [7.02, 6.87, 1.28], [3.82, 6.53, 3.18], [0.39, 8.62, 6.67], [6.28, 3.6, 4.87], [7.7, 5.0, 0.03], [10.41, 4.51, 6.46], [10.48, 8.27, 8.92], [9.43, 7.92, 3.2], [4.09, 4.05, 5.26], [0.98, 4.07, 1.32], [9.02, 10.25, 2.7], [3.18, 9.06, 8.38], [0.68, 9.44, 3.29], [10.34, 1.51, 9.75], [2.31, 4.45, 9.9], [6.45, 5.9, 4.12], [9.43, 9.72, 4.87], [5.09, 0.75, 9.39], [9.17, 2.67, 1.95], [1.83, 1.28, 3.26], [5.39, 5.24, 9.93]], "Si": [[10.27, 7.17, 2.03], [9.23, 3.68, 5.8], [5.26, 6.96, 3.76], [5.8, 2.35, 3.89], [2.49, 3.9, 5.44], [8.12, 1.23, 7.16], [1.37, 0.04, 2.4], [10.33, 10.01, 6.19]]}}, "density": {"method": "The volume that VASP's r²SCAN+rVV10 gave after the learned potential's quench.", "known_error": "It was 4% from the measured density (root mean square) in 45 oxide glasses and dense films.", "g_per_cm3": 2.34}, "thermal_conductivity": {"method": "Calculated by the harmonic theory of Allen and Feldman, in r²SCAN+rVV10 without spin, by our plane-wave PAW DFT code. That relaxed the cell's atoms again at its volume, to 0.003 eV/Å, and found its force constants by perturbation theory, at 500 eV and Γ. They were interpolated to 4×4×4 wavevectors, with the long-ranged forces of the Born charges. A mode's diffusivity sums its couplings to the others by the heat flux, and we gave that sum's delta function a Gaussian's standard deviation of 1.7 meV, which is four spacings of the lower half of the modes. The modes have Bose–Einstein statistics, and the structure is frozen at every temperature. Anharmonicity, the long free paths of sound waves, any electrons' heat and a film's interfaces are left out.", "known_error": "It usually reads low, and it failed its check on films. For about 55 bulk oxide glasses at room temperature, it gave a median 0.8 of the measured value, and 0.65 to 1.1 for eight in ten. About a quarter of those were measured as diffusivities, which we multiplied by our own heat capacities. For 19 oxide and nitride films the median was 0.8 too, but that range was 0.5 to 1.6, and it predicted the changes between one laboratory's films no better than assuming none. In–Zn and In–Ga–Zn oxides read 0.45 to 0.75, and no oxide of Hf or Zr could be checked. Other temperatures are nearly unchecked, and the cold values can be much lower still, as Si₃N₄'s was at 100 K.", "at_300_k_w_per_m_k": 0.711, "along_x_y_and_z_at_300_k_w_per_m_k": [0.772, 0.715, 0.646], "by_temperature_w_per_m_k": {"100 K": 0.317, "150 K": 0.455, "200 K": 0.56, "250 K": 0.644, "300 K": 0.711, "400 K": 0.813, "500 K": 0.884, "600 K": 0.935}}, "dielectric_response": {"method": "Perturbation theory in r²SCAN+rVV10 by our DFT code, on a shifted 2×2×2 mesh, with the ions' part from the harmonic modes at Γ. One soft mode can dominate that part in a cell.", "known_error": "These weren't themselves checked against measurements. In 356 oxide cells both constants were a median 2% above those of a method in VASP, whose static constant erred by about 25% against measured oxides. That one was 1.6 to 1.8 times too high for five of nine films with much La or Zr, and only 0.4 to 0.6 of the four highest measured constants, those of Nb₂O₅, SrTa₂O₆, LaLuO₃ and a bismuth borate.", "electronic_dielectric_constant": 2.38, "static_dielectric_constant": 4.91, "mean_born_charges_e": {"B": 2.29, "Mg": 2.05, "O": -1.6, "Si": 3.16}}, "run_times": ["r²SCAN+rVV10 relaxation, perturbation theory with a field and Allen–Feldman sums in our DFT code (103 atoms): 354 s on 16 vCPUs (AMD EPYC)."]}